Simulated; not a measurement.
{"formula": "NdOCl", "space_group": "P4/nmm", "property": "point defect", "of": {"defect": "Se on Cl's site"}, "method": {"name": "HSE06 supercell at one k-point, with the atoms held where r²SCAN left them after a search in PBEsol, and corrected for its size", "program": "VASP 6.6.1, with our DFT code for the band gap and the permittivities, and pydefect 0.10.1 for the correction"}, "notes": ["Charges from +3 to −1 were calculated, in a supercell of 48 atoms whose images lie 10.6 Å apart. There, at one mean-value k-point, away from Γ, VASP relaxed 17 defect structures with PBEsol, and then, with r²SCAN, the best at each charge that the defect held. A relaxation stops, often at its first step in the second functional, once it is predicted to gain under 4 meV more in the first or 8 meV in the second, and that gain is counted. One that runs out of steps may have up to 50 meV left. The size correction (after Kumagai and Oba) uses a static permittivity of 10.1 to 15.4 by axis.", "The remaining notes are on the crystal's structure and ground state.", "Nd is calculated as trivalent, with its 4f electrons held in the core, so their moment and levels are left out. Its PAW file is pslibrary's, regenerated with an added f projector that was set by agreement with VASP.", "The gap in r²SCAN is usually too narrow, but the 4f levels that are left out, above all Pr's and Tb's, can really lie inside a wide gap, and make the real one narrower still."], "caution": "Some of these results are doubtful; see the notes after them.", "structure": {"origin_choice": 2, "cell": {"a": 4.051, "c": 6.805}, "sites": [["Nd", "2c", 0.25, 0.25, 0.1739], ["O", "2a", 0.75, 0.25, 0], ["Cl", "2c", 0.25, 0.25, 0.6284]], "relaxed_in": "r²SCAN", "starting_structure": "a measured one from the Crystallography Open Database"}, "values": {"host_band_gap_eV": 6.07, "stable_charges": null, "transition_levels": [{"charges": "+3/0", "above_valence_band_eV": null, "below_conduction_band_eV": null}, {"charges": "0/-1", "above_valence_band_eV": 1.95, "below_conduction_band_eV": 4.11}]}, "ground_state": {"method": "r²SCAN", "program": "our DFT code", "energy_above_hull_meV_per_atom": 0, "magnetic_order_without_4f_moments": "none"}, "notes_on_the_results": {"notes": ["VASP then ran HSE06 on five of the defect's structures and on the perfect cell, with the atoms held. Those are the states that were stable in r²SCAN or might become so, and the hybrid hasn't tested any other charge. The valence-band top is the perfect cell's highest level, moved by r²SCAN's step from its k-point to the true top, and the gap of 6.1 eV is HSE06's by our DFT code. The 4f electrons of Nd are held in the core, so any band edge, level or trapping that they would bring is left out.", "The study in r²SCAN has these doubts. The closed shell at a charge of +1 came out unstable beside a stable open one, from whose structure it wasn't started. So a lower form or spin of it may have been missed, and its energy and levels aren't settled. The hybrid ran only on its structures, so a level beside a charge of +1 isn't settled here either.", "As the Fermi level rises through the gap, the defect's charge seems to go from +3 to 0, then −1. (+3/0) isn't settled, and came out 1.72 eV above the valence-band top and 4.35 eV below the conduction-band bottom. It takes more than one electron at once (negative U), and there the charge +2 lies 0.26 eV higher and +1 lies 0.12 eV higher. (0/−1) lies 1.95 eV above the valence-band top and 4.11 eV below the conduction-band bottom.", "Counting from the valence-band top, the study from r²SCAN's energies, in the same gap, has (+3/0) at 1.60 eV; (0/−1) at 2.01 eV. Not all of that study's levels are settled.", "At a charge of −1, it has 6 Nd at 3.05 to 3.75 Å, 4 O at 3.32 Å and 4 Cl at 3.45 Å, where Cl had 6 Nd at 3.09 to 3.71 Å, 4 O at 3.24 Å and 4 Cl at 3.36 Å. At a charge of 0, with one unpaired electron and 66% of the atoms' spin on one Se, it has 6 Nd at 3.09 to 3.56 Å, 4 O at 3.13 Å and 4 Cl at 3.42 to 3.45 Å, where Cl had 6 Nd at 3.09 to 3.71 Å, 4 O at 3.24 Å and 4 Cl at 3.36 Å. At a charge of +3, it has 4 O at 1.81 to 2.92 Å, 5 Nd at 3.14 to 3.23 Å and 4 Cl at 3.51 Å, where Cl had 6 Nd at 3.09 to 3.71 Å, 4 O at 3.24 Å and 4 Cl at 3.36 Å (of which 1 Nd is now 3.73 Å away), and lies 0.6 Å off the site, and 2 O atoms have moved 1.0 to 1.1 Å towards the defect's site.", "No charge more positive than +3 was calculated, though it may reach one, so a level may be missing. Only the nearest neighbours are listed, so longer bonds may be left out.", "HSE06 often makes so wide a gap too narrow, by a few tenths of an eV or, in the widest, by over 2 eV, so levels may lie further from one edge or both than is given, and one just inside the true gap may be missed."], "on_the_method": {"known_error": "Only two deep acceptors' levels were checked, which were 0.06 and 0.13 eV deeper than measured."}}, "run_times": {"this_property": ["Our DFT code, r²SCAN single point (6 atoms, 96 k-points): 6 s on 4 vCPUs (AMD EPYC).", "Our DFT code, HSE06 single point with band energies (6 atoms, 75 k-points, bands at 5 k-points): 35 s on 16 vCPUs (AMD EPYC).", "Our DFT code, r²SCAN single point with band energies (6 atoms, 245 k-points, bands at 4 k-points): 8 s on 4 vCPUs (AMD EPYC).", "Our DFT code, r²SCAN DFPT Γ-point phonons, permittivity and Born charges with their ground state (6 atoms, 96 k-points, 384-point k-mesh for the field's response in a reduced basis, 864-point k-mesh for the sum of the electric susceptibility): 1.7 min on 4 vCPUs (Intel Xeon 6975P-C).", "pydefect, finite-size charge corrections, 23 runs: 2 to 3 s each on 4 vCPUs, summing to 48 s.", "Its runs, timed or not, include those on the perfect crystal, and the semilocal search for the defect's structures."]}}